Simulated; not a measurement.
{"formula": "CaPt5Si3", "space_group": "Cmcm", "property": "plasma frequency and Fermi velocity", "method": {"name": "r²SCAN", "program": "The DFT code and BoltzTraP2 26.3.1", "known_error": "In our tests on 28 metals, its plasma frequencies missed the measured ones by 13% in the median and were mostly too high, most of all in the magnets Fe and FeSn, at 1.7 and 2.6 times the measured."}, "notes": ["BoltzTraP2 interpolated the bands from 816 irreducible k-points. The sums over the Fermi surface are at 300 K, without spin–orbit coupling. The plasma frequency is Drude's, unscreened. All electrons are taken to have one mean free path λ, which isn't calculated. Correlations that make electrons heavier are left out."], "values": {"plasma_frequency_eV": 3.32, "rms_fermi_velocity_1e5_m_per_s": 4.73, "resistivity_times_mean_free_path_1e-16_ohm_m2": 22.7, "lowest_plasma_frequency_eV": 2.56, "highest_plasma_frequency_eV": 3.86, "resistivity_times_mean_free_path_along_best_axis_1e-16_ohm_m2": 17.9, "resistivity_times_mean_free_path_along_worst_axis_1e-16_ohm_m2": 33.2}, "structure": {"cell": {"a": 3.916, "b": 12.455, "c": 12.648}, "sites": [["Ca", "4c", 0, 0.1521, 0.25], ["Pt", "4a", 0, 0, 0], ["Pt", "8f", 0, 0.208, 0.5786], ["Pt", "8f", 0, 0.449, 0.1446], ["Si", "4c", 0, 0.8839, 0.25], ["Si", "8f", 0, 0.386, 0.5407]], "relaxed_in": "r²SCAN", "starting_structure": "a calculated one from the Alexandria database"}, "ground_state": {"method": "r²SCAN", "program": "dft", "energy_above_hull_meV_per_atom": 81, "magnetic_order": "none"}, "notes_on_the_results": {"notes": ["The plasma frequency is 3.86 eV along a, 3.42 along c and 2.56 along b, with a root mean square of 3.32. On their own k-mesh, these sums have 0.32 states per eV and atom at the Fermi level.", "The resistivity times λ is 17.9 × 10⁻¹⁶ Ω m² along a, 21.6 along c and 33.2 along b, with a harmonic mean of 22.7."]}, "run_times": {"this_property": ["r²SCAN single point with band energies, 7 runs (18 atoms, 180 k-points): from 9 s (bands at 54 k-points) to 1.7 min (bands at 320 k-points) on 16 vCPUs, summing to 7.5 min.", "BoltzTraP2, band interpolation and Boltzmann transport, 4 runs (18 atoms): from 3 s (7 bands, 54 irreducible k-points) to 5 s (8 bands, 816 irreducible k-points) on 4 vCPUs (AMD EPYC), summing to 15 s.", "Together these used 2.0 vCPU-hours."]}}